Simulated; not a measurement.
{"formula": "Tl3At2Br", "space_group": "Immm", "property": "refractive index and optical absorption", "method": {"name": "r²SCAN+rVV10 by independent particles, moved to HSE06's gap, without excitons, local fields, phonons or spin–orbit coupling", "program": "dft", "known_error": "In our tests on 54 crystals with direct gaps over 1.2 eV, it missed the refractive index measured below the gap by 3% on average, while Abbe numbers were about a quarter too high, and absorption near the edge was often only half the measured."}, "notes": ["If p, d or f levels of Tl and At form a band edge, spin–orbit coupling mixes them, which can brighten a weak or forbidden transition, though not one that parity forbids.", "The onsets share the error of HSE06's gap. In our tests on ten halides of Tl or Pb, HSE06 without spin–orbit coupling missed the measured gap by 0.3 eV on average, either way.", "In our tests on five halides of Tl or Pb, HSE06's gap with the coupling was 0.4 to 1.0 eV narrower than the measured one.", "Coordinates of k are in the reciprocal axes of the conventional cell.", "The remaining notes are on the crystal's structure and ground state.", "Nearly all the compounds of At from which the hull is built are copies of like elements' compounds, so a missing competing phase is likelier than usual.", "Spin–orbit coupling, left out unless a result names it, is strong in At. In our r²SCAN tests it raised four astatides' formation energies by 0.2 eV per At atom, lowered KAtF₄'s by as much, and narrowed the astatides' gaps by up to 0.9 eV.", "Without spin–orbit coupling, the gap in r²SCAN+rVV10 of a halide of Tl or Pb is typically about 10% too narrow.", "With spin–orbit coupling a gap in r²SCAN+rVV10 is usually too narrow, so it needn't be nearer the real one than the gap without."], "caution": "Some of these results are doubtful; see the notes after them.", "structure": {"cell": {"a": 4.906, "b": 6.928, "c": 14.55}, "sites": [["Tl", "2a", 0, 0, 0], ["Tl", "4i", 0, 0, 0.3496], ["At", "4j", 0.5, 0, 0.1735], ["Br", "2d", 0.5, 0, 0.5]], "relaxed_in": "r²SCAN+rVV10", "starting_structure": "a guess, made by putting other elements into another crystal's structure, with its cell estimated from like compounds, by learned potentials and a fit to DFT's volumes"}, "values": {"refractive_index_at_long_wavelengths": 2.5, "electronic_permittivity": 6.24, "refractive_index_at_589_nm": 2.78, "refractive_index_at_589_nm_by_polarisation": {"along a": 2.77, "along b": 2.81, "along c": 2.77}, "birefringence_at_long_wavelengths": 0.012, "birefringence_at_589_nm": 0.041, "abbe_number": null, "onset_of_direct_absorption_at_1_per_μm_eV": 2.3, "onset_above_band_gap_eV": 0.1, "onset_of_direct_absorption_at_10_per_μm_eV": 3.03, "direct_absorption_at_589_nm_per_μm": 0, "efficiency_of_an_ideal_solar_cell_0.5_μm_thick_by_direct_absorption_percent": 15.5}, "ground_state": {"method": "r²SCAN+rVV10", "program": "dft", "energy_above_hull_meV_per_atom": 32, "magnetic_order": "none"}, "notes_on_the_results": {"notes": ["Every transition is moved up by 0.30 eV, which makes the least direct gap 2.20 eV, as in HSE06. That is also its band gap.", "The transition across r²SCAN+rVV10's least direct gap, at the zone-boundary point k = (0.5, 0.5, 0), is weak: its Kane energy 2|p|²/m is 0.99 eV, as a mean over polarisations (1.4 along a, 1.6 along b and 0.00 along c). The first transition at that point whose mean Kane energy is 1 eV or more lies 0.82 eV higher.", "The polarisations' onsets lie close together: their spread, from where one reaches 1 per μm to where all do, is 0.08 eV.", "Up to 9 eV, the mean ε₂, smoothed by 0.1 eV, has peaks of 14 at 4.4 eV and 3.9 at 8.3 eV.", "The mean index rises by 0.2729 from 656 to 486 nm, for an Abbe number of 6.5, which doesn't count, since the crystal absorbs at or near those wavelengths.", "Sunlight (AM1.5G) offers 10.7 mA/cm² above the band gap of 2.20 eV, of which a film 500 nm thick on a mirror, with no reflection at its front, absorbs 8.9. With only the radiative loss of a perfect absorber with that gap, a film's efficiency would be 15.5%.", "Spin–orbit coupling, which is left out, narrows the least direct gap by 0.61 eV, and may move the onsets by as much. The absorption at 589 nm could then be much stronger. A solar cell's efficiency could be far from this one."]}, "run_times": {"this_property": ["HSE06 single point with band energies (6 atoms, 48 k-points, bands at 2 k-points): 18 s on 16 vCPUs (Intel Xeon).", "r²SCAN+rVV10 single point with independent-particle optics, 2 runs (6 atoms, 64 k-points): 30 s (1 k-point for the optics, 14 empty bands) and 3.2 min (42 empty bands, k·p interpolation between the k-points) on 4 vCPUs (Intel Xeon).", "Together these used 20 vCPU-minutes."]}}